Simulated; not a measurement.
{"formula": "KMo3O6(PO4)2", "space_group": "P2_1/m", "property": "magnetic ordering temperature, exchange couplings and magnons", "method": {"name": "r²SCAN+U (U = 2.7 eV on Mo) fit to collinear orders' energies, with a classical Monte Carlo", "program": "The DFT code and UppASD 6.0.2", "known_error": "On oxides and fluorides with a U it was mostly too low, and came within a quarter of the measured ordering temperature for 7 of 9 in our first test but only 1 of 11 in a second, where it gave 0.1 to 2 times the measured one, and it was far too high for a ferromagnetic iodide."}, "notes": ["These values belong to the calculated collinear order, which may well not be the real one, and another order would have others.", "The couplings are from the energies of collinear orders, with the relaxed crystal held. 14 runs were made, in cells of up to 80 atoms. The k-meshes have 9 to 18 points.", "The model leaves out anisotropy, which can hold a collinear order against a small gain.", "The Curie–Weiss temperature is much rougher than an ordering temperature, and can have the wrong sign where couplings compete.", "A coupling's neighbours are the number of such pairs that an atom of its first site has, on average.", "With the same couplings, quantum spins S would have mean-field and Curie–Weiss temperatures (S + 1)/S times as large as these classical ones.", "With a U the couplings and magnons may still be too strong. Classical spins order too low, which can hide that in the temperature.", "An element's sites are numbered as they come in the structure.", "The remaining notes are on the crystal's structure and ground state.", "The gap in r²SCAN+U may be too narrow, but a U on Mo or W can also open a gap in a crystal that is really a metal.", "r²SCAN+U can choose the wrong magnetic order, or give one to a crystal that really has none.", "A U can give moments to a compound with one d electron that really has none, as it does the metal SrVO₃, and VO₂, whose ions really pair."], "caution": "Some of these results are doubtful; see the notes after them.", "structure": {"cell": {"a": 8.719, "b": 6.411, "c": 10.644, "beta": 111.52}, "sites": [["K", "2e", 0.0133, 0.25, 0.2485], ["Mo", "2e", 0.3405, 0.25, 0.8781], ["Mo", "2e", 0.7339, 0.25, 0.5084], ["Mo", "2e", 0.747, 0.25, 0.83], ["P", "2e", 0.3538, 0.25, 0.5634], ["P", "2e", 0.3887, 0.25, 0.1992], ["O", "2e", 0.2902, 0.25, 0.6796], ["O", "2e", 0.4517, 0.25, 0.0821], ["O", "2e", 0.5356, 0.25, 0.3323], ["O", "2e", 0.5419, 0.25, 0.6154], ["O", "2e", 0.5675, 0.25, 0.8853], ["O", "2e", 0.8494, 0.25, 0.7047], ["O", "2e", 0.888, 0.25, 0.4508], ["O", "2e", 0.9131, 0.25, 0.9733], ["O", "4f", 0.2255, 0.0344, 0.872], ["O", "4f", 0.2769, 0.0601, 0.1895], ["O", "4f", 0.2832, 0.0605, 0.4724]], "relaxed_in": "r²SCAN+U (U = 2.7 eV on Mo)", "starting_structure": "a measured one from the Crystallography Open Database"}, "values": {"curie_temperature_K": null, "mean_field_temperature_K": null, "curie_weiss_temperature_K": -2.2, "model_keeps_the_order": false, "magnon_bandwidth_meV": null, "mean_spins_with_what_they_induce_μB": {"Mo2": 1.0}, "chief_couplings": [{"pair": "Mo2–Mo2", "distance_Å": 5.14, "neighbours": 2, "J_meV": 0.04}, {"pair": "Mo2–Mo2", "distance_Å": 5.7, "neighbours": 2, "J_meV": 0.0}, {"pair": "Mo2–Mo2", "distance_Å": 6.41, "neighbours": 2, "J_meV": -0.33}]}, "ground_state": {"method": "r²SCAN+U", "program": "dft", "energy_above_hull_meV_per_atom": 0, "magnetic_order": "ferromagnetic", "kind_of_order_is_decided_in_this_method": false}, "notes_on_the_results": {"notes": ["They are fitted to E = −Σ J e·e over pairs of unit vectors, so a positive J favours parallel spins. There are 5 couplings, out to 10.3 Å, which take in those of longer bonds. Of the couplings, 2 are too small to tell from none, and taken as none. The fit misses the energies by 0.00 meV per spin, where those energies span 0.70 meV per spin. One of the orders lies 0.62 meV per spin below the calculated order.", "All of one atom's couplings add up to: Mo2 −0.58 meV.", "Cooled in UppASD, the model ends in a spiral or canted state, 0.62 meV per spin below this order. In that state the Mo2–Mo2 pairs at 5.14 Å that are parallel in this order have a mean cosine of 0.00, and the Mo2–Mo2 pairs at 6.41 Å that are parallel in this order have a mean cosine of −1.00.", "In a classical Monte Carlo (UppASD) it is disordered even at a twenty-fifth of the 2.5 K of mean field, so no ordering temperature or magnons are given. Its couplings of over a twentieth of the strongest join the spins only into chains.", "The remaining notes are on the crystal's structure and ground state.", "The magnetic order is undecided, since the lowest states are too close to rank with confidence.", "The gap depends on the order: in r²SCAN+U and on the same k-points, another state, with opposed spins and no net moment, has a gap that is 0.14 eV wider."]}, "run_times": {"this_property": ["r²SCAN+U single point, 14 runs (spin-polarised): from 13 s (40 atoms, 18 k-points) to 49 s (80 atoms, 12 k-points) on 16 vCPUs (AMD EPYC), summing to 7.8 min.", "UppASD, classical Heisenberg Monte Carlo temperature scan with the model's ground state (2 spins and 6 couplings per cell, supercells of some thousands of spins): 20 s on 16 vCPUs (AMD EPYC).", "Together these used 2.2 vCPU-hours."]}}